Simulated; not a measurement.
{"formula": "CaFeCl6", "space_group": "C2/c", "property": "relaxed structure and formation energy", "method": {"name": "r²SCAN+U+rVV10 (U = 2.5 eV on Fe)", "program": "dft", "known_error": "On oxides and halides with a U in our tests, it missed measured formation enthalpies by 0.03 eV per atom and volumes by 2% on average. Its competing phases and elements may have used any of our builds. Put on one zero, their energies agreed within 0.13 meV per atom in nine of ten, but about one magnetic run in fifty ended in another state."}, "notes": ["The hull is built from a list of measured and predicted phases of these elements, in the same method. Most of those were relaxed by a learned potential and then loosely by DFT, which in a few left the potential's cell as it was.", "The energies of the metals with a U, and of O₂, F₂ and Cl₂, each have a shift that is fitted to measured formation enthalpies.", "A label such as Cl1 counts that element's sites, in the structure's order.", "Through its 6 Cl, Ca shares edges with 3 Fe. Through its 6 Cl, Fe shares edges with 3 Ca.", "The formation energy is relative to fcc Ca, Fe's fitted energy and Cl₂'s fitted energy.", "Our list of phases has no other structure of this formula, so none was compared.", "Its gap is called direct or indirect in the zone of the magnetic cell, which is twice as large as the crystal's primitive cell and folds its bands.", "In our tests on five chlorides and bromides, the gap in r²SCAN with a U was up to 1.5 eV too narrow.", "r²SCAN+U+rVV10 can choose the wrong magnetic order, or give one to a crystal that really has none."], "structure": {"cell": {"a": 6.799, "b": 11.141, "c": 10.71, "beta": 96.71}, "sites": [["Ca", "4e", 0, 0.1818, 0.25], ["Fe", "4e", 0, 0.8186, 0.25], ["Cl", "8f", 0.1236, 0.01, 0.6105], ["Cl", "8f", 0.1281, 0.3206, 0.6226], ["Cl", "8f", 0.195, 0.3542, 0.1352]], "relaxed_in": "r²SCAN+U+rVV10 (U = 2.5 eV on Fe)", "before_relaxation": {"source": "a calculated one, made by putting other elements into a structure from the Materials Project or the Crystallography Open Database and relaxing it with the learned potential PET-OMat", "space_group": "P-31c", "cell": {"a": 6.534, "c": 13.607}, "sites": [["Ca", "2c", "1/3", "2/3", 0.25], ["Fe", "2a", 0, 0, 0.25], ["Cl", "12i", 0.0025, 0.2797, 0.6527]]}}, "values": {"formation_energy_eV_per_atom": -1.43, "energy_above_hull_meV_per_atom": 122, "band_gap_eV": 0.73, "gap_is_direct": false, "least_direct_gap_eV": 0.8, "density_g_per_cm3": 2.54, "volume_Å3_per_atom": 25.18, "magnetic_order": "antiferromagnetic", "kind_of_order_is_decided_in_this_method": true, "net_moment_μB_per_formula_unit": 0.0, "dimensions_of_bonding": 2, "is_polar": false, "nearest_neighbours_Å": {"Fe–Cl": 2.3, "Ca–Cl": 2.71}, "neighbours": {"Ca": "6 Cl (2 at 2.71, 2 at 2.73 and 2 at 2.79 Å) [CaCl₆ octahedron, angles 76 to 105°]", "Fe": "6 Cl (2 at 2.30, 2 at 2.32 and 2 at 2.62 Å) [FeCl₆ octahedron, uneven bonds, angles 81 to 100°]", "Cl1": "1 Fe at 2.62 Å, 1 Cl at 2.75 Å and 1 Ca at 2.79 Å", "Cl2": "1 Fe at 2.30 Å and 1 Ca at 2.73 Å", "Cl3": "1 Fe at 2.32 Å and 1 Ca at 2.71 Å"}, "shortest_distances_of_other_pairs_Å": {"Ca–Fe": 3.73}, "lowest_mixture_of_other_formulas": [{"formula": "FeCl3", "space_group": "R-3", "share_of_atoms": 0.5, "formation_energy_eV_per_atom": -1.054, "structure_is_from": "the Materials Project"}, {"formula": "CaCl2", "space_group": "Pbca", "share_of_atoms": 0.375, "formation_energy_eV_per_atom": -2.734, "structure_is_by_analogy": true}, {"formula": "Cl2", "share_of_atoms": 0.125}], "energy_above_that_mixture_meV_per_atom": 122}, "notes_on_the_results": {"notes": ["A learned potential took the first steps in at least one of the crystal's relaxations, and DFT finished the one that gave this structure. No distortion of lower symmetry was looked for, except any that an order of spins or orbitals brings, so the crystal may be unstable against one.", "The crystal's relaxation began in space group P-31c with 16 atoms in the primitive cell, and didn't keep that symmetry.", "The strongest bonds, judged by their lengths, form layers, and the shortest contact between those is Cl–Cl at 2.75 Å.", "The CaCl₂ in the mixture lies 10 meV per atom below a measured form, which is in space group Pnnm (COD 1011280).", "Occupations of the d shells' natural orbitals, out of 1 for each spin, with U = 2.5 eV on Fe: Fe, majority 1.00 × 5 and minority 0.33, 0.30, 0.11, 0.09 × 2."]}, "run_times": {"relaxation_and_ground_state": ["The learned potential PET-OMat, first guess at the structure, which DFT may not use (16 atoms): 12 s on 4 vCPUs (AMD EPYC).", "r²SCAN+U+rVV10 single point, 13 runs (16 atoms): from 21 s (75 k-points, light settings) to 2.3 min (32 k-points, spin-polarised) on 4 vCPUs (Intel Xeon), summing to 15 min.", "r²SCAN+U+rVV10 single point, 28 runs (spin-polarised, light settings): from 6 s (16 atoms, 108 k-points) to 64 s (32 atoms, 54 k-points) on 16 vCPUs, summing to 12 min.", "r²SCAN+U+rVV10 search for the lowest filling of the orbitals, 3 runs (16 atoms, spin-polarised, light settings): from 5.2 min to 12 min (both of those: 12 k-points) on 4 vCPUs (Intel Xeon), summing to 26 min.", "r²SCAN+U+rVV10 relaxation, 20 runs (spin-polarised): from 20 s (16 atoms, 144 k-points, 2 steps) to 15 min (32 atoms, 192 k-points, 23 steps) on 16 vCPUs (Intel Xeon), summing to 56 min.", "r²SCAN+U+rVV10 single point (16 atoms, 32 k-points, spin-polarised): 1.9 min on 4 vCPUs (Intel Xeon).", "r²SCAN+U+rVV10 single point, 32 runs (32 atoms, spin-polarised): from 29 s (8 k-points, light settings) to 5.1 min (54 k-points) on 4 vCPUs (Intel Xeon), summing to 50 min.", "r²SCAN+U+rVV10 single point, 7 runs (spin-polarised, light settings): from 15 s (16 atoms, 4×4×4 k-mesh) to 1.8 min (32 atoms, 32 k-points) on 16 vCPUs (Intel Xeon), summing to 6.0 min.", "r²SCAN+U+rVV10 relaxation, 4 runs (spin-polarised): from 31 s (16 atoms, 108 k-points, 2 steps) to 3.8 min (32 atoms, 192 k-points, 2 steps) on 16 vCPUs (Intel Xeon), summing to 8.7 min.", "r²SCAN+U+rVV10 single point with band energies, 3 runs (32 atoms, 192 k-points, spin-polarised): from 1.8 min (bands at 30 k-points) to 2.9 min (bands at 77 k-points) on 16 vCPUs (Intel Xeon), summing to 7.3 min.", "Together these used 30 vCPU-hours."]}}